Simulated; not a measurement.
{"formula": "SnHPO3", "space_group": "Cc", "property": "lattice thermal conductivity", "of": {"temperature_K": 300}, "method": {"name": "the phonons' Boltzmann equation with three-phonon, four-phonon and isotope scattering, and wave-like tunnelling between branches, on forces from r²SCAN+rVV10", "program": "Our DFT code, phono3py 4.13 and FourPhonon 1.3, with our own scripts for the force constants", "known_error": "In our test of r²SCAN+rVV10 near 300 K on 14 crystals of layers or chains, and none of molecules, it was typically a factor of 1.4 from the measured value, and mostly too high. None of those was a metal or a magnet, or held hydrogen."}, "notes": ["The conductivity is a mean over directions, for the perfect lattice as it is at 0 K, whether or not that survives to this temperature.", "The force constants were fitted to the forces in 142 randomly displaced supercells, with Born charges found by perturbation theory in our DFT code with r²SCAN.", "Across weak bonds the value is the least sure: in three layered crystals, other random supercells moved it by 11 to 24%, and the ratio of the best direction to the worst by up to 37%.", "The strongest bonds set the cubic forces' share, which says little of a loosely held atom.", "The carriers' medians are weighted by the heat that each mode carries, and that of the free path needn't be the product of the other two. These medians follow whichever modes still carry the heat, so more scattering can raise them.", "The carriers' speed along a direction is only its part that way, and the figures that name no direction are of the mean.", "Branches are counted from the lowest at each wavevector.", "The phonons' mesh has 770 wavevectors, and a listed mode's share of the heat is that of all its equivalent wavevectors together. The modes nearest Γ also stand for the longer waves that the mesh misses, so their shares, and those of the lowest frequencies, depend on the mesh. The four-phonon rates are sampled at random, so the lifetime and share of a mode that is scattered mostly that way can be far off.", "Tunnelling between branches is in the conductivity, and is left out of the shares of the heat and of the medians.", "Hydrogen's zero-point motion is large, and its effect on the force constants is left out. In our test, r²SCAN gave LiH 1.5 times its measured conductivity, and NaH 3 times a pressed pellet's.", "An element's sites are numbered in the order in which the structure lists them.", "Wavevectors q are in the reciprocal axes of the conventional cell.", "The values leave out spin–orbit coupling.", "The remaining notes are on the crystal's structure and ground state.", "The gap in r²SCAN+rVV10 is typically 20 to 30% too narrow, by our tests."], "structure": {"cell": {"a": 7.053, "b": 12.112, "c": 4.649, "beta": 122.48}, "sites": [["Sn", "4a", 0, 0.1333, 0], ["H", "4a", 0.055, 0.44, 0.5662], ["P", "4a", 0.3983, 0.1381, 0.8413], ["O", "4a", 0.0363, 0.2803, 0.2772], ["O", "4a", 0.2231, 0.0745, 0.5239], ["O", "4a", 0.2953, 0.1937, 0.0248]], "relaxed_in": "r²SCAN+rVV10", "starting_structure": "a measured one from the Crystallography Open Database"}, "values": {"conductivity_W_per_m_K": 1.7, "conductivity_by_axis_W_per_m_K": {"a": 2.2, "b": 1.2, "c": 2.6}, "principal_conductivities_W_per_m_K": [1.2, 1.2, 2.8], "isotopically_pure_conductivity_W_per_m_K": 1.7, "conductivity_in_100_nm_grains_W_per_m_K": 1.3, "conductivity_by_axis_within_one_100_nm_grain_W_per_m_K": {"a": 1.6, "b": 0.92, "c": 1.9}, "frequency_below_which_heat_is_carried_in_100_nm_grains_cm-1": {"50%": 43, "90%": 133}, "percent_of_heat_by_the_lowest_three_branches_in_100_nm_grains": 79, "lattice_thermal_diffusivity_mm2_per_s": 0.94, "isochoric_heat_capacity_MJ_per_m3_K": 1.84, "heat_carriers": {"median_free_path_nm": 27, "median_speed_km_per_s": 2.1, "median_lifetime_ps": 11, "percent_of_heat_capacity_that_carries_half_the_heat": 0.51}, "heat_carriers_along_the_best_direction": {"median_speed_km_per_s": 2.1, "median_lifetime_ps": 10, "percent_of_heat_capacity_that_carries_half_the_heat": 0.29}, "heat_carriers_along_the_worst_direction": {"median_speed_km_per_s": 1.2, "median_lifetime_ps": 10, "percent_of_heat_capacity_that_carries_half_the_heat": 0.39}, "frequency_below_which_heat_is_carried_cm-1": {"50%": 37, "90%": 86}, "percent_of_heat_by_frequency_cm-1": {"0 to 20": 17, "20 to 40": 38, "40 to 60": 24, "60 to 80": 9, "80 to 100": 4, "100 to 120": 0, "120 to 140": 1, "140 to 160": 1, "160 to 180": 1, "180 to 200": 1, "over 200": 4}, "percent_of_heat_by_branch": {"1": 20, "2": 22, "3": 43, "4": 4, "5": 3, "6": 1, "7 to 36": 8}, "modes_that_carry_the_most_heat": [{"branch": 3, "at": "q = (0, 0, 1/11)", "equivalent_wavevectors": 2, "frequency_cm-1": 30, "speed_km_per_s": 4.2, "lifetime_ps": 30, "percent_of_heat": 4.3}, {"branch": 3, "at": "q = (1/7, 0, −1/11)", "equivalent_wavevectors": 2, "frequency_cm-1": 37, "speed_km_per_s": 4.7, "lifetime_ps": 24, "percent_of_heat": 4.2}, {"branch": 3, "at": "q = (1/7, 0, 0)", "equivalent_wavevectors": 2, "frequency_cm-1": 28, "speed_km_per_s": 4.3, "lifetime_ps": 24, "percent_of_heat": 3.7}, {"branch": 3, "at": "q = (0, 1/5, 1/11)", "equivalent_wavevectors": 4, "frequency_cm-1": 35, "speed_km_per_s": 3.8, "lifetime_ps": 19, "percent_of_heat": 3.6}, {"branch": 3, "at": "q = (1/7, 1/5, −1/11)", "equivalent_wavevectors": 4, "frequency_cm-1": 41, "speed_km_per_s": 4.3, "lifetime_ps": 14, "percent_of_heat": 3.4}, {"branch": 3, "at": "q = (1/7, 1/5, 0)", "equivalent_wavevectors": 4, "frequency_cm-1": 33, "speed_km_per_s": 3.6, "lifetime_ps": 15, "percent_of_heat": 2.6}, {"branch": 3, "at": "q = (0, 1/5, 0)", "equivalent_wavevectors": 2, "frequency_cm-1": 17, "speed_km_per_s": 3.0, "lifetime_ps": 48, "percent_of_heat": 2.4}, {"branch": 2, "at": "q = (0, 1/5, 0)", "equivalent_wavevectors": 2, "frequency_cm-1": 14, "speed_km_per_s": 2.5, "lifetime_ps": 58, "percent_of_heat": 2.1}], "heat_capacity_weighted_anharmonic_linewidth_percent_of_frequency": 3.5, "cubic_forces_at_classical_thermal_displacements_percent_of_harmonic": 15, "four_phonon_percent_of_heat_carrying_phonons_scattering": 21, "tunnelling_percent_of_conductivity": 10}, "ground_state": {"method": "r²SCAN+rVV10", "program": "our DFT code", "energy_above_hull_meV_per_atom": 6, "magnetic_order": "none"}, "repeats": [{"of": "the phonons' Boltzmann equation", "report": ["Lattice thermal conductivity at 300 K: 1.78 W/(m K), as a mean over directions. phono3py solved the phonons' Boltzmann equation with three-phonon and isotope scattering, and FourPhonon's rates of four-phonon scattering. The force constants were fitted to the forces of VASP's r²SCAN+rVV10 in 142 randomly displaced supercells, with Born charges found by perturbation theory in our DFT code with r²SCAN. VASP repeated the displaced supercells, on our DFT code's structure, and its restoring forces differ by 0.6%. The whole fit was made again, to its forces alone.", "It is 2.21 along a, 1.27 along b and 2.66 along c, and its principal values are 1.22, 1.27 and 2.83. The lowest lies 19° from the normal to b and c. Across weak bonds the value is the least sure: in three layered crystals, other random supercells moved it by 11 to 24%, and the ratio of the best direction to the worst by up to 37%.", "The heat capacity is 1.84 MJ/(m³ K). In displacements as large as classical thermal motion's, the cubic forces are 15% of the harmonic ones. The strongest bonds set that figure, which says little of a loosely held atom. Over all the modes, most of which carry little heat, the phonons' widths are on average 3.3% of their frequencies. Four-phonon collisions make 21% of the scattering of those that carry the heat.", "Half of the heat is carried by phonons below 37 cm⁻¹, and nine tenths below 86, in a spectrum that reaches 2451 and whose widest gap runs from 1149 to 2444. Half is carried by free paths of over 28 nm, in modes that hold 0.55% of the heat capacity. Half is carried by phonons that are faster than 2.2 km/s, and half by those that live longer than 11 ps. These medians follow whichever modes still carry the heat, so more scattering can raise them. Those figures are of the mean over directions. In the worst one, half of the heat is carried by modes that hold 0.42% of the heat capacity, and the carriers' velocities have a median component that way of 1.3 km/s, and their lifetimes a median of 10 ps. In the best, those are 0.31%, 2.1 km/s and 9.8 ps.", "It would be 26% higher without four-phonon scattering, 1% higher with one isotope of each element, and the same by relaxation times, which treat every collision as resisting the flow. Tunnelling between modes gives 10% of it, or 0.17 W/(m K), which is left out of the shares of the heat above. Our own correction for the longest sound waves, which phono3py's mesh samples poorly, gives 16% of it. In grains of 100 nm, whose walls scatter every phonon, it is 1.31 W/(m K), or 74% as much. That includes 0.17 W/(m K) of tunnelling, which was calculated again with the walls' scattering added to the modes' widths. Tunnelling isn't calculated again for the mean values without four-phonon scattering and with one isotope of each element, but is held at 0.17 W/(m K).", "Hydrogen's zero-point motion is large, and its effect on the force constants is left out. In our test, r²SCAN gave LiH 1.5 times its measured conductivity, and NaH 3 times a pressed pellet's.", "Any Born charges are our DFT code's, and the same programs solved the Boltzmann equation for both."], "run_times": {"this_calculation": ["phono3py and FourPhonon, phonon Boltzmann transport with three-phonon scattering and randomly sampled four-phonon processes, after a fit of force constants to given forces (12 atoms, 770 three-phonon q-points): 8.1 min on 16 vCPUs (AMD EPYC)."]}}], "notes_on_the_results": {"notes": ["The direction of the lowest principal value lies 21° from the normal to b and c.", "The conductivity would be 27% higher without four-phonon scattering, and unchanged in the relaxation-time approximation.", "Our own correction for the longest sound waves, which phono3py's mesh samples poorly, gives 16% of the conductivity.", "The grains' walls are taken to scatter every phonon. The conductivity in grains includes 0.18 W/(m K) of tunnelling, which was calculated again with the walls' scattering added to the modes' widths. The values by axis within one grain include tunnelling.", "Tunnelling isn't calculated again for the mean values without four-phonon scattering and with one isotope of each element, but is held at 0.18 W/(m K).", "By the fitted force constants, the lowest optical mode at Γ is 76 cm⁻¹, moving the atoms mostly along b, with 73% of its kinetic energy on Sn and 23% on O; and the lowest mode of the waves that double the cell, at q = (1/2, 1/2, 0), is 37 cm⁻¹, with 67% of its kinetic energy on Sn, 21% on O (10% on O2) and 11% on P. Under 40 cm⁻¹ the fit can be off by tens of cm⁻¹, and can hide a weak instability. A mode can be low because its atoms are heavy, so these shares needn't show which atom is held most loosely.", "A separate calculation of its harmonic spectrum, by frozen waves, found no imaginary mode at its own wavevectors."]}, "run_times": {"this_property": ["Our DFT code, r²SCAN+rVV10 single point, 104 runs: from 4 s (48 atoms, 2×2×2 k-mesh) to 12 s (60 atoms, 6 k-points) on 16 vCPUs (AMD EPYC), summing to 14 min.", "Our DFT code, r²SCAN+rVV10 single point, 42 runs: from 7 s (36 atoms, 4 k-points) to 16 s (36 atoms, 2×2×2 k-mesh) on 4 vCPUs (AMD EPYC), summing to 8.4 min.", "Our DFT code, r²SCAN DFPT permittivity and Born charges with their ground state (12 atoms, 60 k-points, further k-points of its own for the field's response): 12 s on 16 vCPUs (AMD EPYC).", "phono3py and FourPhonon, phonon Boltzmann transport with three-phonon scattering and randomly sampled four-phonon processes, after a fit of force constants to given forces (12 atoms, 770 three-phonon q-points): 5.6 min on 16 vCPUs (AMD EPYC)."]}}